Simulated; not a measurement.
{"material": "amorphous Ge₂₈Sb₁₆Te₂₉Se₂₇", "nominal_atomic_percent": {"Ge": 28.0, "Sb": 16.0, "Se": 27.0, "Te": 29.0}, "how_its_cells_were_made": "A learned potential (a NEP) cooled 6 melts of about 100 atoms (starting temperature 1200 K) at 0.7 K/ps, under 0.3 GPa, and another, PET-MAD, annealed them. VASP, in r²SCAN+rVV10 without spin, then relaxed each glass's atoms and volume at 0 K. The melts were cooled under a load, which was chosen to bring six trial glasses near their measured densities. So fast a quench leaves more disorder than a real glass has, and the composition may really crystallise or unmix.", "cell": "Number 3 of 6. One cell's values scatter about the glass's.", "atoms_in_the_cell": {"Ge": 28, "Sb": 16, "Se": 27, "Te": 29}, "structure": {"method": "A learned potential's quench, last relaxed in r²SCAN+rVV10 by our DFT code.", "cubic_cell_side_angstrom": 14.708, "positions_angstrom": {"Ge": [[11.82, 4.99, 7.56], [10.97, 1.35, 5.83], [13.15, 12.95, 6.14], [3.78, 6.31, 3.78], [5.19, 1.26, 5.53], [2.65, 10.61, 6.48], [9.95, 11.17, 5.33], [11.84, 8.13, 9.93], [12.03, 11.69, 11.41], [13.7, 13.64, 13.57], [5.44, 10.3, 12.23], [5.8, 3.16, 12.56], [3.14, 4.05, 6.65], [2.05, 4.63, 10.53], [14.65, 7.17, 2.18], [7.76, 0.44, 13.52], [9.44, 4.44, 4.88], [3.51, 12.9, 7.13], [11.34, 6.07, 1.79], [13.59, 1.45, 13.87], [8.8, 10.01, 10.87], [0.29, 4.7, 14.0], [1.97, 10.11, 13.17], [1.22, 13.92, 1.41], [2.81, 9.27, 2.15], [11.72, 4.91, 3.95], [2.93, 1.89, 13.65], [12.62, 1.0, 4.09]], "Sb": [[12.54, 8.81, 13.88], [8.64, 9.26, 2.15], [3.22, 3.91, 2.65], [4.6, 12.67, 3.4], [4.4, 13.94, 13.94], [0.79, 6.58, 11.91], [10.69, 2.49, 11.26], [11.46, 1.96, 0.72], [7.47, 5.78, 3.61], [13.78, 9.57, 6.84], [5.97, 13.45, 8.11], [7.26, 11.12, 7.04], [4.7, 7.87, 11.03], [7.37, 14.57, 10.95], [2.17, 11.94, 10.36], [7.42, 4.68, 11.06]], "Se": [[6.95, 13.45, 0.24], [14.07, 11.88, 8.03], [6.95, 2.39, 14.53], [12.46, 5.25, 14.58], [13.15, 3.11, 3.06], [4.73, 12.23, 10.91], [7.71, 10.98, 12.75], [10.12, 11.81, 9.99], [3.68, 14.61, 1.7], [9.6, 4.44, 12.53], [3.97, 4.13, 13.77], [3.35, 14.35, 5.11], [2.48, 9.85, 8.84], [8.38, 1.91, 9.8], [14.45, 0.05, 5.32], [1.44, 13.27, 13.67], [1.63, 5.92, 1.07], [2.18, 14.02, 8.77], [2.36, 11.47, 3.3], [1.88, 3.26, 4.76], [2.91, 7.64, 13.06], [6.96, 14.43, 5.89], [10.0, 7.99, 11.43], [8.99, 2.1, 4.82], [13.28, 13.68, 11.14], [4.56, 2.31, 7.55], [13.3, 3.13, 12.23]], "Te": [[11.52, 8.73, 1.98], [4.71, 6.1, 6.21], [10.38, 0.33, 13.25], [4.23, 10.87, 14.57], [8.85, 8.09, 4.69], [11.1, 8.98, 7.62], [9.27, 5.3, 7.33], [11.99, 14.21, 2.12], [12.41, 2.45, 7.71], [0.9, 2.01, 0.81], [8.83, 5.62, 1.14], [0.25, 9.66, 0.62], [10.64, 13.6, 6.78], [12.71, 5.67, 9.92], [5.81, 2.6, 3.43], [13.72, 9.65, 10.99], [1.69, 2.14, 11.29], [13.25, 6.1, 5.63], [6.77, 6.95, 12.71], [4.49, 5.07, 9.81], [7.25, 9.08, 8.98], [1.63, 7.83, 4.26], [1.05, 4.67, 8.11], [5.2, 7.79, 2.19], [12.91, 10.96, 4.46], [8.85, 11.91, 3.04], [5.17, 10.06, 5.54], [11.22, 11.27, 13.87], [4.84, 1.16, 11.09]]}}, "density": {"method": "The volume that VASP's r²SCAN+rVV10 gave after the learned potential's quench.", "known_error": "It was about 4% under the measured density in 32 chalcogenide glasses and films.", "g_per_cm3": 5.12}, "thermal_conductivity": {"method": "Calculated by the harmonic theory of Allen and Feldman, in r²SCAN+rVV10 without spin, by our plane-wave PAW DFT code. That relaxed the cell's atoms again at its volume, to 0.003 eV/Å, and found its force constants by perturbation theory, at 300 eV and Γ. They were interpolated to 4×4×4 wavevectors. The long-ranged forces of the Born charges are left out in this cell, where the filled and empty levels at that k-point, which may be a defect's, lie within 0.5 eV, and the levels there are smeared by 0.05 eV. A mode's diffusivity sums its couplings to the others by the heat flux, and we gave that sum's delta function a Gaussian's standard deviation of 0.33 meV, which is four spacings of the lower half of the modes. The modes have Bose–Einstein statistics, and the structure is frozen at every temperature. Anharmonicity, the long free paths of sound waves, any electrons' heat and a film's interfaces are left out.", "known_error": "It usually reads low, and it failed its check on changes. For about 35 chalcogenide glasses and films at room temperature, it gave a median of about 0.75 of the measured value, and 0.6 to 1.15 for eight in ten. Most bulk selenides read about 0.7, as did Ge₂Sb₂Te₅, the best-measured film, while one laboratory's films and two Te-rich glasses mostly read high. It followed the changes among bulk Ge–Ga–Se glasses, but among like tellurides it did worse than assuming none. Other temperatures are unchecked, and many such glasses soften or crystallise below 600 K.", "at_300_k_w_per_m_k": 0.135, "along_x_y_and_z_at_300_k_w_per_m_k": [0.133, 0.143, 0.128], "by_temperature_w_per_m_k": {"100 K": 0.125, "150 K": 0.131, "200 K": 0.133, "250 K": 0.134, "300 K": 0.135, "400 K": 0.136, "500 K": 0.136, "600 K": 0.136}}, "run_times": ["r²SCAN+rVV10 relaxation, perturbation theory and Allen–Feldman sums in our DFT code (100 atoms): 1,153 s on 16 vCPUs (AMD EPYC)."]}